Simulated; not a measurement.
{"formula": "Li2P2S6", "space_group": "C2/m", "property": "effective masses", "method": {"name": "r²SCAN without spin–orbit coupling or phonons, as the bare bands' conductivity masses, averaged over each edge's carriers at 300 K", "program": "The DFT code and BoltzTraP2 26.3.1", "known_error": "In our tests against HSE06 with spin–orbit coupling, r²SCAN's mean masses were 8% off for the electrons of 12 semiconductors and 13% off for the holes of nine, which were mostly too light."}, "notes": ["A carrier's mass is the harmonic mean over directions.", "The distance to the next band is the least at one k-point, among the states within 0.1 eV of the edge.", "Coordinates of k are in the reciprocal axes of the conventional cell.", "The remaining notes are on the crystal's structure and ground state.", "The gap in r²SCAN is typically 20 to 30% too narrow, by our tests."], "structure": {"cell": {"a": 11.231, "b": 7.065, "c": 6.61, "beta": 125.88}, "sites": [["Li", "4g", 0, 0.2423, 0], ["P", "4i", 0.1519, 0, 0.5769], ["S", "4h", 0, 0.2205, 0.5], ["S", "4i", 0.1943, 0, 0.3226], ["S", "4i", 0.3199, 0, 0.9344]], "relaxed_in": "r²SCAN", "starting_structure": "a measured one from the Crystallography Open Database"}, "values": {"electron_mass_mₑ": 1.6, "electron_masses_by_direction_mₑ": {"along b": 1.2, "at 16° from the normal to the bc plane": 1.3, "at 16° from c": 3.3}, "electron_density_of_states_mass_mₑ": 1.8, "effective_density_of_conduction_states_at_300_K_per_cm3": 6.1e+19, "conduction_bottom_at": "zone-boundary point k = (0, 0, 0.5)", "distance_to_the_next_conduction_band_eV": 0.78, "hole_mass_mₑ": 1.2, "hole_masses_by_direction_mₑ": {"at 9° from the normal to the ab plane": 0.7, "along b": 1.6, "at 9° from a": 2.4}, "hole_density_of_states_mass_mₑ": 1.4, "effective_density_of_valence_states_at_300_K_per_cm3": 4.3e+19, "valence_top_at": "Γ", "distance_to_the_next_valence_band_eV": 0.19}, "ground_state": {"method": "r²SCAN", "program": "dft", "energy_above_hull_meV_per_atom": 16, "magnetic_order": "none"}, "run_times": {"this_property": ["r²SCAN single point with band energies (10 atoms, 48 k-points, bands at 74 k-points): 10 s on 4 vCPUs (AMD EPYC).", "r²SCAN single point with band energies, 4 runs (10 atoms, 48 k-points): from 8 s (bands at 296 k-points) to 12 s (bands at 320 k-points) on 16 vCPUs (AMD EPYC), summing to 39 s.", "BoltzTraP2, band interpolation and Boltzmann transport (10 atoms, 3 bands, 599 irreducible k-points): 8 s on 4 vCPUs (AMD EPYC).", "Together these used 12 vCPU-minutes."]}}